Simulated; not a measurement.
{"material": "amorphous Nb₂Zr₂O₉ on 4H-SiC", "family": "amorphous insulators on GaN and silicon carbide", "design": {"channel": "4H-SiC", "host": "Zr", "guest": "Nb", "share": 0.5, "nitrogen": 0}, "what": "one cell of amorphous Nb₂Zr₂O₉", "formula": "Nb16Zr16O72", "method": "Quenched from the melt with the learned potential PET-MAD, which also gave the vibrations, and relaxed with its cell in r²SCAN (our DFT code). The gap with vibrations is from one snapshot, so its difference from the gap at rest is noisy. A gap is at Γ. It passes over one filled level for every 20 anions, and up to as many empty ones that are spread over fewer than ten atoms. The number of empty levels that are passed over is 0 in r²SCAN, 0 in HSE06, and in dielectric-dependent PBE0 0 at rest and 2 in the snapshot. So those four gaps may not all end on the same level. With no empty level passed over in each, and the same filled ones, the gaps would be 3.71, 4.78, 5.43 and 4.87 eV. Our DFT code is version 0.2.0, and VASP is version 6.6.1, in our patched build r10. PET-MAD gives forces in two ways, as the gradient of its energy and by a quicker direct prediction, which needn't agree with it. This cell was quenched with the gradient, and the glasses in the method's own check against measurements with the direct forces. The optical permittivity is from r²SCAN in VASP.", "check_against_measurements": {"summary": "Barriers for holes were compared with 18 photoemission values from three groups, mostly of simple oxides on GaN. A change of insulator within one group's values was 0.63 eV off, against 1.03 eV for predicting no change, but among the metal oxides alone it was hardly better than predicting no change. Barriers for electrons failed the same check (1.6 eV off, no better than no change), and oxynitrides, the interface's own dipole and the other properties are unchecked.", "properties": {"barrier for holes": {"bar": "missed, with an error in a change of 0.63 eV, where 0.5 was allowed and predicting no change gives 1.03", "least_change_taken_as_resolved": "0.65 eV"}}, "failed": {"barrier for electrons": "an error in a change of 1.63 eV, against a bar of 0.50 and 1.60 for predicting no change"}}, "known_limit": "Against 12 measured cases on GaN and SiC, ten of this method's conduction edges were within about 0.8 eV, as often high as low. MgO's was about 3 eV too low, and that of an oxide of Al and Ti 1.5 eV too high. So a change in the barrier for electrons between insulators was no better than predicting none.", "caveats": ["By our own rule, a cell is partly crystallised if its cations' strongest Bragg peak is over half a perfect crystal's. Glassy ones have 0.15 to 0.4 of it, and some lie between.", "The hybrid's gaps of these glasses can miss those of real films by about 2 eV either way. Silica's is 9.9 eV against a measured 8.9 (Afanas'ev and Stesmans, 2000), and MgO's barriers on GaN are 2.3 eV for holes and 0.1 for electrons, against a measured 1.2 and 2.8 (Supardan and colleagues, 2019)."], "quench_ps": 13.8, "partly_crystallised": false, "density_g_cm3": 4.401, "optical_permittivity_zz": 4.211, "gap_ev": {"r2scan": 3.708, "hse06": 4.777, "dielectric_dependent_pbe0": 5.43, "dielectric_dependent_pbe0_with_vibrations": 5.15}, "cations": {"Nb": {"anions_around": 5.562, "median_bond_angstrom": 1.955}, "Zr": {"anions_around": 6.0, "median_bond_angstrom": 2.1}}, "largest_force_left_ev_angstrom": 0.039, "structure_from_learned_potential": {"lattice_angstrom": [[11.588, 0.0, 0.0], [0.0, 11.588, 0.0], [0.0, 0.0, 11.588]], "sites_fractional": [["O", 0.3445, 0.3343, 0.9661], ["O", 0.1978, 0.8551, 0.0934], ["O", 0.5937, 0.905, 0.5435], ["O", 0.246, 0.0154, 0.3481], ["O", 0.6963, 0.217, 0.4311], ["O", 0.0559, 0.3837, 0.597], ["O", 0.1584, 0.8849, 0.5991], ["O", 0.5146, 0.6332, 0.0727], ["Zr", 0.3642, 0.7021, 0.4146], ["O", 0.7868, 0.4252, 0.5047], ["Zr", 0.8505, 0.7367, 0.15], ["O", 0.7293, 0.6964, 0.9105], ["O", 0.0356, 0.1301, 0.2348], ["Zr", 0.4478, 0.8613, 0.6394], ["Zr", 0.1906, 0.489, 0.5547], ["O", 0.1535, 0.1317, 0.5524], ["Nb", 0.7295, 0.1049, 0.024], ["O", 0.7875, 0.1176, 0.1871], ["O", 0.4394, 0.6659, 0.5661], ["O", 0.5463, 0.9447, 0.77], ["Nb", 0.0515, 0.2117, 0.6512], ["Nb", 0.8688, 0.6094, 0.9044], ["Zr", 0.6392, 0.8343, 0.8727], ["O", 0.9229, 0.6221, 0.767], ["O", 0.5818, 0.479, 0.6544], ["O", 0.1051, 0.295, 0.0593], ["Nb", 0.3881, 0.3436, 0.3548], ["O", 0.5512, 0.3766, 0.0446], ["O", 0.3245, 0.7797, 0.7355], ["O", 0.2863, 0.3488, 0.4951], ["Nb", 0.651, 0.0401, 0.4835], ["O", 0.1741, 0.4389, 0.8565], ["O", 0.325, 0.4902, 0.6759], ["O", 0.394, 0.4476, 0.2294], ["O", 0.2537, 0.5531, 0.0518], ["O", 0.7331, 0.3016, 0.7159], ["Nb", 0.1293, 0.4545, 0.0167], ["O", 0.2071, 0.2677, 0.7165], ["O", 0.9316, 0.2288, 0.5366], ["Nb", 0.9354, 0.3809, 0.472], ["O", 0.5493, 0.7209, 0.7536], ["O", 0.7874, 0.4541, 0.8965], ["O", 0.7169, 0.9517, 0.9919], ["Zr", 0.1027, 0.6006, 0.3057], ["Zr", 0.6488, 0.3307, 0.5614], ["Nb", 0.172, 0.9052, 0.4382], ["Nb", 0.0909, 0.2784, 0.222], ["O", 0.4059, 0.0873, 0.9122], ["O", 0.9839, 0.0782, 0.7116], ["O", 0.7798, 0.8994, 0.7789], ["Zr", 0.316, 0.1839, 0.5848], ["O", 0.6064, 0.1469, 0.612], ["Zr", 0.5154, 0.1134, 0.7695], ["Zr", 0.4176, 0.4954, 0.0572], ["O", 0.4225, 0.2645, 0.7226], ["O", 0.9709, 0.2945, 0.7928], ["O", 0.9821, 0.9698, 0.9665], ["O", 0.261, 0.5566, 0.4073], ["O", 0.1074, 0.4647, 0.1998], ["O", 0.9609, 0.6758, 0.2626], ["O", 0.8986, 0.8985, 0.1897], ["O", 0.9619, 0.3317, 0.3223], ["Zr", 0.9106, 0.0211, 0.2934], ["Nb", 0.099, 0.8452, 0.9694], ["O", 0.8234, 0.1216, 0.8738], ["O", 0.3394, 0.0985, 0.1165], ["O", 0.0221, 0.8567, 0.7798], ["O", 0.037, 0.5204, 0.4411], ["O", 0.469, 0.2365, 0.2382], ["Nb", 0.9144, 0.973, 0.8174], ["O", 0.1492, 0.6437, 0.6289], ["O", 0.6782, 0.7955, 0.1789], ["O", 0.7967, 0.0071, 0.4322], ["O", 0.947, 0.7393, 0.0026], ["O", 0.2175, 0.9321, 0.8928], ["O", 0.1929, 0.7589, 0.3593], ["O", 0.7944, 0.2755, 0.0184], ["Zr", 0.651, 0.2115, 0.2658], ["O", 0.4921, 0.8494, 0.9918], ["O", 0.2339, 0.2712, 0.2829], ["Nb", 0.165, 0.7691, 0.7242], ["O", 0.0234, 0.9374, 0.4012], ["Zr", 0.4591, 0.208, 0.0314], ["O", 0.4225, 0.906, 0.1925], ["O", 0.7866, 0.5785, 0.1012], ["O", 0.9906, 0.5159, 0.9911], ["O", 0.6067, 0.1777, 0.9105], ["O", 0.7088, 0.3637, 0.2304], ["Zr", 0.3961, 0.0638, 0.2819], ["Nb", 0.4787, 0.5807, 0.7088], ["Zr", 0.3419, 0.9495, 0.017], ["Nb", 0.3143, 0.3775, 0.8045], ["O", 0.3577, 0.8615, 0.4819], ["Nb", 0.5261, 0.7761, 0.1534], ["O", 0.569, 0.0454, 0.3432], ["O", 0.4307, 0.5078, 0.857], ["O", 0.5882, 0.1177, 0.1137], ["O", 0.1479, 0.7127, 0.8815], ["O", 0.4771, 0.7012, 0.2916], ["Nb", 0.824, 0.2945, 0.8443], ["O", 0.3957, 0.1736, 0.4303], ["Zr", 0.7175, 0.4265, 0.0738], ["O", 0.5182, 0.3774, 0.4425], ["O", 0.3881, 0.0378, 0.6507]]}, "structure_after_r2scan": {"lattice_angstrom": [[11.634, -0.184, 0.033], [-0.184, 11.5, -0.288], [0.033, -0.288, 11.567]], "sites_fractional": [["O", 0.3546, 0.3357, 0.9701], ["O", 0.1993, 0.8639, 0.0876], ["O", 0.5831, 0.897, 0.5254], ["O", 0.2438, 0.9995, 0.3382], ["O", 0.7159, 0.2065, 0.4323], ["O", 0.0721, 0.3685, 0.5899], ["O", 0.1552, 0.8826, 0.6118], ["O", 0.5183, 0.6356, 0.0672], ["Zr", 0.3496, 0.7071, 0.4117], ["O", 0.7988, 0.4065, 0.5387], ["Zr", 0.8451, 0.7447, 0.1589], ["O", 0.7308, 0.7009, 0.9068], ["O", 0.0405, 0.1372, 0.2368], ["Zr", 0.4493, 0.8681, 0.6406], ["Zr", 0.195, 0.4928, 0.557], ["O", 0.1709, 0.1076, 0.5471], ["Nb", 0.7385, 0.1113, 0.0376], ["O", 0.7907, 0.1247, 0.1965], ["O", 0.4268, 0.6554, 0.5574], ["O", 0.5683, 0.9563, 0.7587], ["Nb", 0.0654, 0.1979, 0.6426], ["Nb", 0.8636, 0.6066, 0.9027], ["Zr", 0.6444, 0.8373, 0.8654], ["O", 0.9177, 0.6127, 0.7655], ["O", 0.5706, 0.4742, 0.6391], ["O", 0.104, 0.2995, 0.0592], ["Nb", 0.3876, 0.3451, 0.3547], ["O", 0.554, 0.3818, 0.0548], ["O", 0.3346, 0.7817, 0.7415], ["O", 0.3146, 0.3613, 0.5043], ["Nb", 0.6418, 0.0315, 0.4665], ["O", 0.1761, 0.4233, 0.8647], ["O", 0.3176, 0.4932, 0.6873], ["O", 0.4031, 0.4606, 0.2441], ["O", 0.2576, 0.5517, 0.0581], ["O", 0.6953, 0.2637, 0.7247], ["Nb", 0.1239, 0.4603, 0.0195], ["O", 0.2138, 0.2591, 0.7102], ["O", 0.9559, 0.2044, 0.5172], ["Nb", 0.9403, 0.3669, 0.4801], ["O", 0.5526, 0.7241, 0.7423], ["O", 0.7794, 0.4466, 0.8919], ["O", 0.7185, 0.957, 0.995], ["Zr", 0.079, 0.6059, 0.3243], ["Zr", 0.6467, 0.3201, 0.5613], ["Nb", 0.1635, 0.9191, 0.4524], ["Nb", 0.0872, 0.2883, 0.2211], ["O", 0.4226, 0.0853, 0.9044], ["O", 0.0015, 0.0715, 0.7168], ["O", 0.7894, 0.8958, 0.7765], ["Zr", 0.3319, 0.178, 0.5871], ["O", 0.5747, 0.1461, 0.5839], ["Zr", 0.5381, 0.1264, 0.7675], ["Zr", 0.419, 0.4961, 0.0713], ["O", 0.4292, 0.2683, 0.7299], ["O", 0.9459, 0.2886, 0.7623], ["O", 0.9847, 0.9746, 0.9733], ["O", 0.2444, 0.5573, 0.4051], ["O", 0.0918, 0.4766, 0.2011], ["O", 0.9406, 0.6804, 0.2774], ["O", 0.9075, 0.9073, 0.1932], ["O", 0.9553, 0.334, 0.3227], ["Zr", 0.91, 0.0331, 0.302], ["Nb", 0.0912, 0.8432, 0.9742], ["O", 0.8297, 0.1185, 0.8769], ["O", 0.3363, 0.0978, 0.1028], ["O", 0.0213, 0.8483, 0.7895], ["O", 0.0259, 0.5179, 0.4586], ["O", 0.4557, 0.2387, 0.2296], ["Nb", 0.9223, 0.9725, 0.8222], ["O", 0.156, 0.6453, 0.6358], ["O", 0.6753, 0.8027, 0.1855], ["O", 0.7859, 0.99, 0.4215], ["O", 0.9457, 0.7403, 0.0103], ["O", 0.2146, 0.9252, 0.8832], ["O", 0.1753, 0.7617, 0.3744], ["O", 0.81, 0.2792, 0.0191], ["Zr", 0.6388, 0.2308, 0.2804], ["O", 0.4965, 0.8463, 0.9804], ["O", 0.2283, 0.2939, 0.289], ["Nb", 0.1729, 0.7756, 0.7352], ["O", 0.0189, 0.9521, 0.4139], ["Zr", 0.4656, 0.2101, 0.0315], ["O", 0.4218, 0.9122, 0.174], ["O", 0.7835, 0.5848, 0.0964], ["O", 0.9869, 0.5164, 0.9851], ["O", 0.6196, 0.1862, 0.92], ["O", 0.7188, 0.369, 0.2321], ["Zr", 0.3849, 0.0629, 0.2688], ["Nb", 0.4747, 0.5823, 0.6996], ["Zr", 0.3454, 0.9475, 0.9987], ["Nb", 0.323, 0.3798, 0.8111], ["O", 0.3493, 0.864, 0.4906], ["Nb", 0.5247, 0.7827, 0.1468], ["O", 0.5581, 0.0506, 0.3329], ["O", 0.4377, 0.508, 0.8533], ["O", 0.5954, 0.1332, 0.1205], ["O", 0.144, 0.7078, 0.8853], ["O", 0.4554, 0.7181, 0.28], ["Nb", 0.8114, 0.283, 0.8394], ["O", 0.3804, 0.1729, 0.4205], ["Zr", 0.7223, 0.426, 0.0749], ["O", 0.5442, 0.3469, 0.4151], ["O", 0.3918, 0.0378, 0.6609]]}, "run_times": ["r²SCAN and HSE06 on the channel's crystal in our DFT code (8 atoms): 8 s on 16 vCPUs (Intel Xeon).", "melt and quench of the insulator on the channel with PET-MAD, 10 runs (271 atoms): 832 to 1,560 s each on 16 vCPUs (AMD EPYC, Intel Xeon).", "r²SCAN relaxation of the stack in our DFT code, 10 runs (367 atoms): 268 to 632 s each on 16 vCPUs (AMD EPYC, Intel Xeon).", "melt, quench and vibrations of the glass with PET-MAD, on its energy's gradient, 6 runs (104 atoms): 2,337 to 2,603 s each on 4 vCPUs (Intel Xeon).", "r²SCAN relaxation of the glass in our DFT code, 6 runs (104 atoms): 203 to 690 s each on 16 vCPUs (AMD EPYC, Intel Xeon).", "levels of the glass in our DFT code, once with HSE06 and twice with dielectric-dependent PBE0, 6 runs (104 atoms): 228 to 450 s each on 16 vCPUs (AMD EPYC, Intel Xeon)."]}